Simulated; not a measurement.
{"formula": "In3Te", "space_group": "Pmmn", "property": "plasma frequency and Fermi velocity", "method": {"name": "r²SCAN+rVV10", "program": "The DFT code and BoltzTraP2 26.3.1", "known_error": "In our tests on 28 metals, its plasma frequencies missed the measured ones by 13% in the median and were mostly too high, most of all in the magnets Fe and FeSn, at 1.7 and 2.6 times the measured."}, "notes": ["BoltzTraP2 interpolated the bands from 1073 irreducible k-points. The sums over the Fermi surface are at 300 K, without spin–orbit coupling. The plasma frequency is Drude's, unscreened. All electrons are taken to have one mean free path λ, which isn't calculated. Correlations that make electrons heavier are left out."], "structure": {"origin_choice": 2, "cell": {"a": 5.442, "b": 6.397, "c": 6.477}, "sites": [["In", "2a", 0.25, 0.25, 0.1549], ["In", "4e", 0.25, 0.001, 0.6223], ["Te", "2b", 0.25, 0.75, 0.0941]], "relaxed_in": "r²SCAN+rVV10", "starting_structure": "a calculated one from the Alexandria database"}, "values": {"plasma_frequency_eV": 4.59, "rms_fermi_velocity_1e5_m_per_s": 7.78, "resistivity_times_mean_free_path_1e-16_ohm_m2": 19.5, "lowest_plasma_frequency_eV": 3.46, "highest_plasma_frequency_eV": 5.74, "resistivity_times_mean_free_path_along_best_axis_1e-16_ohm_m2": 13.1, "resistivity_times_mean_free_path_along_worst_axis_1e-16_ohm_m2": 30.7}, "ground_state": {"method": "r²SCAN+rVV10", "program": "dft", "energy_above_hull_meV_per_atom": 137, "magnetic_order": "none"}, "notes_on_the_results": {"notes": ["The plasma frequency is 5.74 eV along a, 4.25 along b and 3.46 along c, with a root mean square of 4.59. On their own k-mesh, these sums have 0.37 states per eV and atom at the Fermi level.", "The resistivity times λ is 13.1 × 10⁻¹⁶ Ω m² along a, 22.1 along b and 30.7 along c, with a harmonic mean of 19.5."]}, "run_times": {"this_property": ["r²SCAN+rVV10 single point with band energies, 7 runs (8 atoms, 200 k-points): from 4 s (bands at 63 k-points) to 28 s (bands at 320 k-points) on 16 vCPUs, summing to 1.9 min.", "BoltzTraP2, band interpolation and Boltzmann transport, 4 runs (8 atoms, 6 bands): from 7 s (63 irreducible k-points) to 14 s (1,073 irreducible k-points) on 4 vCPUs (AMD EPYC), summing to 38 s.", "Together these used 33 vCPU-minutes."]}}